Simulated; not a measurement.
{"formula": "BaCoRhO6", "space_group": "P1", "property": "magnetic ordering temperature, exchange couplings and magnons", "method": {"name": "r²SCAN linear response, with a classical Monte Carlo", "program": "The DFT code and UppASD 6.0.2"}, "notes": ["These values belong to the calculated collinear order, which may well not be the real one, and another order would have others.", "The spins are turned slightly, with all the electrons free to relax, and the energy is mapped on E = −Σ J e·e over pairs of unit vectors, so a positive J favours parallel spins.", "The magnons are from linear spin-wave theory without anisotropy.", "The response leaves out the U with which the crystal was relaxed.", "The Curie–Weiss temperature is much rougher than an ordering temperature, and can have the wrong sign where couplings compete.", "A coupling's neighbours are the number of such pairs that an atom of its first site has, on average.", "An element's sites are numbered as they come in the structure.", "The remaining notes are on the crystal's structure and ground state.", "The crystal's structure is within 0.1 Å of space group P312.", "r²SCAN+U can choose the wrong magnetic order, or give one to a crystal that really has none.", "With a U, an order of the d orbitals can distort a crystal far more than it really does."], "caution": "Some of these results are doubtful; see the notes after them.", "values": {"neel_temperature_K": 67, "mean_field_temperature_K": 169, "curie_weiss_temperature_K": 73, "model_keeps_the_order": true, "magnon_bandwidth_meV": 119, "fastest_magnon_speed_km_per_s": 10, "slowest_magnon_speed_km_per_s": 2.2, "mean_spins_with_what_they_induce_μB": {"Co": 1.19, "Rh": 2.51}, "chief_couplings": [{"pair": "Co–Rh", "distance_Å": 2.89, "neighbours": 1, "spins": "parallel", "J_meV": 18.2}, {"pair": "Co–Rh", "distance_Å": 2.89, "neighbours": 1, "spins": "opposed", "J_meV": 12.1}, {"pair": "Co–Rh", "distance_Å": 2.93, "neighbours": 1, "spins": "parallel", "J_meV": 20.3}, {"pair": "Co–Rh", "distance_Å": 5.73, "neighbours": 1, "spins": "opposed", "J_meV": -12.0}, {"pair": "Co–Rh", "distance_Å": 5.81, "neighbours": 1, "spins": "opposed", "J_meV": -3.7}, {"pair": "Co–Co", "distance_Å": 4.99, "neighbours": 2, "spins": "parallel", "J_meV": -5.6}, {"pair": "Co–Co", "distance_Å": 5.06, "neighbours": 2, "spins": "opposed", "J_meV": -4.2}, {"pair": "Rh–Rh", "distance_Å": 5.06, "neighbours": 2, "spins": "opposed", "J_meV": -3.7}, {"pair": "Rh–Rh", "distance_Å": 7.67, "neighbours": 8, "spins": "75% opposed", "J_meV": {"from": -0.6, "to": -0.1}}]}, "structure": {"cell": {"a": 4.994, "b": 5.038, "c": 5.786, "alpha": 89.84, "beta": 89.55, "gamma": 60.61}, "sites": [["Ba", "1a", 0, 0, 0], ["Co", "1a", 0.3301, 0.3272, 0.5013], ["Rh", "1a", 0.6652, 0.6685, 0.5013], ["O", "1a", 0.0071, 0.6154, 0.3177], ["O", "1a", 0.0115, 0.3771, 0.6843], ["O", "1a", 0.3742, 0.0157, 0.3205], ["O", "1a", 0.3749, 0.6124, 0.6815], ["O", "1a", 0.6132, 0.0041, 0.687], ["O", "1a", 0.6191, 0.3737, 0.323]], "relaxed_in": "r²SCAN+U (U = 2.3 eV on Co)", "starting_structure": "a calculated one from the Alexandria database"}, "ground_state": {"method": "r²SCAN+U", "program": "dft", "energy_above_hull_meV_per_atom": 93, "magnetic_order": "antiferromagnetic"}, "notes_on_the_results": {"notes": ["In this calculation it is an insulator, with a gap of 0.34 eV. That is judged on a k-mesh, between whose points so narrow a gap may close. The moments on O1 (0.27 μB), O6 (0.35 μB), O5 (0.22 μB), O4 (0.35 μB) and O2 (0.25 μB) count as induced, and not as spins. Induced moments are by Hirshfeld's partitioning.", "All of one atom's couplings add up to: Co +43.8, Rh +43.7 meV. In such a sum each counts as positive where it favours this order. The model fades them out between 7 and 14 Å, and each sum is of the faded ones, though the chief couplings are given whole. In the model, parallel spins lie 12 meV per spin above this order, with the structure held.", "In the model this order is stable against every small turn, so no spiral, canting or other order lies lower.", "In one direction its order has next to no stiffness, since its layers or chains are hardly coupled or since couplings cancel, and a lone layer or chain of such spins never quite orders. So the Monte Carlo's figure is only an estimate: the temperature at which the order spreads across the finite sample that was simulated, or across one of its layers. Whether and where the real crystal orders would depend on its anisotropy and on quantum fluctuations, which are left out. Couplings that oppose this order cancel 39% of those that favour it. The Monte Carlo's figure is sensitive to errors in that share.", "The response is on a k-mesh of 112 points, with a smearing of 0.05 eV.", "Moments on 4d and 5d elements, here Rh, often shrink when they're turned far, which this model leaves out.", "With the same couplings, quantum spins that all had one S would have mean-field and Curie–Weiss temperatures (S + 1)/S times as large as these classical ones. But the model's moments differ in size, and if the real spins do too, no such factor holds.", "The remaining notes are on the crystal's structure and ground state.", "The crystal's relaxation began in space group P312 with 9 atoms in the primitive cell, and didn't keep that symmetry.", "The crystal has moments on Rh, which has no U, and in our tests on such compounds the gap in r²SCAN+U was typically a third of HSE06's.", "The ground state leaves out spin–orbit coupling, which is strong on Rh, and can change or remove the moments, and with them the order and any gap."]}, "run_times": {"this_property": ["r²SCAN single point (18 atoms, 64 k-points, spin-polarised, light settings): 31 s on 16 vCPUs (AMD EPYC).", "r²SCAN single point with exchange couplings (18 atoms, 112 k-points, spin-polarised): 9.6 min on 16 vCPUs (Intel Xeon).", "UppASD, classical Heisenberg Monte Carlo temperature scan with the model's ground state and spin waves (4 spins and 370 couplings per cell, supercells of some thousands of spins): 2.2 min on 2 vCPUs (AMD EPYC).", "Together these used 2.8 vCPU-hours."]}}